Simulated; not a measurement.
{"material": "amorphous SiO₂/largely crystalline HfO₂ with an oxide layer of 50% In and 50% Nb", "family": "dipole layers between amorphous silica and largely crystalline hafnia", "design": {"dopant": "Nb", "codopant": "In", "share": 50}, "added_cations_1e14_per_cm2": {"In": 3.63, "Nb": 3.63}, "method": "Learned potentials made this structure. NEP89 quenched the two films, and PET-MAD relaxed them, and then, with every mass set to 25 u, melted the middle of the stack at 5000 K, held it at 3200 K for 4.5 ps, cooled it to 1400 K in 9 ps and then to 100 K, and relaxed it. r²SCAN at 500 eV (PAW, Γ point, dipole correction) then relaxed it for up to 12 steps, towards 0.12 eV/Å. Atoms tagged 0 stayed where the potentials put them, and those tagged 2 moved as one body. The undoped stacks' and crystalline oxides' values were calculated beforehand in the DFT code, with the same PAW files. A threshold shift is the vacuum step of a blank, which is the same stack with a layer of HfO₂, less this stack's.", "check_against_measurements": "This method missed its check: for six elements, differences between mean shifts were 0.32 V off, where 0.25 was allowed and predicting no change gives 0.44. That supports a large change's direction, and not its size. The other quantities are unchecked. No measured shift was compared for In. No measured shift was compared for Nb.", "limits": "There is no silicon channel, gate metal or fixed charge, and the layer was put at the interface by hand. The potentials have no explicit long-range electrostatics. PET-MAD's energies favour large dipoles more than r²SCAN's do, so it probably exaggerates differences between layers. The slab's free faces can set its gap. The melt's height is fixed by an assumed volume for each oxide, which the added thickness mostly repeats.", "note": "This is one small glass. Its step scatters from glass to glass by 0.6 to 1.2 V, depending on the layer, so only the mean of many is a prediction. A state's shares are as the DFT code divides it among the atoms, and another division would give other shares.", "zero_of_the_shifts": "The blank only adds HfO₂ to HfO₂, which should shift nothing, yet its vacuum step lies 0.26 ± 0.05 V from that of the stack with no layer, for an unknown cause. So the zero of these shifts is unsure by about that much, and those from the blank were mostly more negative than the measured ones. This layer's mean shift is negative from the blank and positive from the stack with no layer, so the calculation doesn't show which way it moves a threshold.", "threshold_shift_of_all_cells_V": {"mean": -0.036, "standard_error": 0.068, "cells": 126, "mean_from_the_stack_with_no_layer": 0.229}, "r2SCAN": {"vacuum_step_hafnia_less_silica_eV": -1.331, "slab_gap_eV": 2.592, "highest_filled_state_shares": {"Si": 0.02, "O": 0.95, "Hf": 0.02, "In": 0.0, "Nb": 0.0}, "lowest_empty_state_shares": {"Si": 0.02, "O": 0.49, "Hf": 0.03, "In": 0.4, "Nb": 0.06}, "threshold_shift_V": -0.691, "largest_force_left_eV_per_angstrom": 0.078, "dopants": {"In": {"effective_coordination_number": 4.77, "oxygen_bond_angstrom": 2.13, "share_of_its_oxygens_on_Si": 0.53, "share_of_its_oxygens_on_Hf": 0.47}, "Nb": {"effective_coordination_number": 4.85, "oxygen_bond_angstrom": 1.931, "share_of_its_oxygens_on_Si": 0.11, "share_of_its_oxygens_on_Hf": 0.79}}, "Si_O_Si_bridges": 41, "oxygens_on_one_Si": 14, "O_O_bonds": 0}, "structure_from_the_learned_potentials": {"cell_angstrom": [10.5, 10.5, 30.0], "elements": "Si O Si O Si O Si Si O O O Si O Si O O O Si O O O O Si O Si O O O O Si O O O O O O Si Si Si Si Si O O O O O Si O O O O O O O O O Si O O O Si Si O O O Si O Si O O Si Si O O Hf Hf O O Hf O Hf O O O O Hf Hf O Hf O Hf O O Hf O O O O O Hf O Hf O O O O Hf O O O O Hf O O Hf O O Hf Hf O O Hf O Hf Hf O Hf O O O Hf O O O Hf O O O O O O Hf Hf O In O O O O O O In Nb In O O O In O O Nb O Nb O O O O Nb", "tags": "010100001111110111111101100110010010111010000111100000100001010011010010121221122121122112221112211121211111221211112211122212121221221222121222111111111111111111111111", "positions_angstrom": [[3.743, 9.258, 7.553], [3.389, 1.711, 10.987], [0.996, 9.025, 6.711], [2.706, 3.981, 10.12], [5.669, 6.847, 7.719], [3.729, 0.395, 7.766], [1.188, 6.043, 6.392], [9.689, 3.949, 6.16], [6.122, 9.322, 11.701], [1.228, 0.928, 12.578], [7.373, 2.947, 12.244], [8.74, 0.888, 9.58], [3.353, 10.242, 12.581], [1.504, 4.425, 11.125], [6.398, 7.084, 9.144], [6.29, 5.213, 13.085], [0.867, 4.788, 16.795], [6.472, 4.246, 11.83], [0.208, 4.722, 10.232], [8.364, 9.884, 10.067], [7.231, 2.448, 14.844], [1.99, 5.612, 12.082], [3.985, 4.706, 6.513], [9.504, 1.974, 13.461], [8.193, 2.955, 13.67], [5.349, 4.508, 5.587], [6.988, 3.467, 7.421], [9.544, 1.582, 10.858], [1.635, 2.931, 18.566], [10.188, 5.199, 8.826], [9.614, 4.097, 7.788], [3.68, 7.618, 12.499], [8.946, 6.193, 9.11], [3.477, 3.138, 6.752], [1.543, 7.768, 10.751], [4.702, 2.614, 8.833], [4.328, 6.952, 16.132], [8.287, 9.007, 14.071], [4.013, 3.024, 10.255], [4.295, 1.884, 7.449], [10.432, 1.956, 12.159], [2.595, 9.152, 6.403], [4.532, 5.652, 7.763], [8.241, 4.316, 5.455], [0.747, 9.041, 8.322], [5.065, 3.689, 11.245], [2.116, 7.231, 12.218], [7.926, 7.494, 11.135], [8.613, 9.512, 12.574], [8.18, 1.117, 6.417], [0.695, 7.567, 6.044], [9.844, 1.242, 8.426], [0.072, 10.287, 6.223], [0.232, 5.026, 5.574], [1.724, 10.316, 10.298], [2.716, 5.594, 5.988], [6.854, 4.629, 6.27], [5.634, 1.477, 6.636], [7.288, 1.22, 8.828], [4.81, 8.031, 17.307], [9.772, 1.103, 6.775], [7.698, 9.081, 11.313], [5.046, 8.304, 7.216], [3.22, 8.6, 8.946], [7.203, 4.986, 10.583], [7.617, 6.413, 9.987], [6.85, 6.189, 6.779], [1.756, 8.852, 9.59], [0.929, 5.877, 8.003], [10.278, 2.436, 5.976], [2.469, 0.523, 11.504], [7.044, 1.832, 7.331], [4.41, 4.484, 20.933], [3.062, 3.089, 22.532], [2.798, 3.187, 20.362], [1.813, 6.581, 24.119], [5.916, 4.836, 24.542], [2.703, 2.811, 15.64], [2.684, 10.159, 20.454], [0.666, 4.832, 24.545], [1.813, 3.083, 24.119], [3.924, 3.718, 18.588], [8.311, 3.083, 22.533], [0.02, 8.491, 17.024], [4.161, 6.406, 19.332], [9.725, 8.331, 23.014], [7.063, 3.084, 24.119], [1.651, 6.948, 18.767], [0.233, 1.491, 19.15], [0.668, 8.332, 24.539], [4.475, 8.335, 23.014], [5.59, 10.085, 22.729], [4.186, 1.434, 20.668], [5.486, 1.203, 19.093], [3.246, 7.962, 15.407], [0.668, 1.334, 24.542], [8.31, 6.587, 22.532], [1.871, 4.983, 20.607], [1.247, 10.164, 18.985], [4.869, 9.038, 13.198], [3.109, 4.837, 24.491], [8.151, 6.497, 20.451], [0.339, 6.58, 22.729], [9.48, 1.385, 20.79], [4.991, 1.103, 17.129], [4.116, 8.387, 20.886], [7.986, 10.004, 20.424], [6.412, 3.155, 18.939], [0.341, 3.084, 22.728], [3.059, 10.083, 22.531], [9.419, 6.578, 18.827], [9.726, 4.832, 23.016], [9.34, 4.822, 20.939], [8.136, 5.209, 16.539], [0.212, 8.327, 19.139], [1.662, 1.493, 20.664], [8.36, 1.337, 24.49], [1.812, 10.082, 24.116], [5.394, 8.205, 19.306], [3.95, 9.982, 18.894], [9.442, 8.307, 20.817], [9.726, 1.334, 23.015], [5.917, 1.334, 24.544], [7.061, 6.584, 24.118], [8.088, 3.103, 20.438], [3.11, 8.334, 24.489], [9.586, 4.913, 17.711], [3.11, 1.336, 24.484], [6.995, 1.31, 20.551], [8.357, 4.835, 24.487], [4.475, 4.835, 23.015], [5.601, 6.645, 15.229], [8.361, 8.334, 24.491], [8.31, 10.085, 22.533], [7.405, 5.775, 14.697], [5.589, 3.084, 22.73], [3.06, 6.584, 22.532], [5.918, 8.337, 24.541], [8.72, 4.429, 13.992], [0.337, 10.083, 22.729], [9.273, 10.01, 18.815], [4.478, 1.334, 23.013], [7.064, 10.084, 24.12], [5.589, 6.586, 22.727], [1.124, 8.37, 15.235], [6.477, 9.944, 18.996], [1.106, 7.797, 13.335], [3.592, 5.547, 16.606], [0.902, 3.248, 12.057], [9.526, 9.684, 14.92], [7.753, 0.114, 16.739], [6.273, 0.84, 15.486], [2.533, 3.978, 17.052], [3.729, 9.856, 16.768], [4.441, 0.057, 14.736], [6.936, 8.216, 20.685], [9.3, 3.203, 18.784], [2.568, 1.069, 14.435], [8.374, 7.423, 14.307], [10.353, 1.344, 17.095], [2.582, 6.692, 20.373], [6.887, 4.801, 20.777], [5.506, 4.83, 19.41], [1.592, 8.373, 20.777], [6.574, 6.395, 18.919], [6.734, 9.479, 14.383], [1.856, 10.28, 15.836], [9.502, 10.269, 16.792]]}, "structure_after_r2SCAN": {"cell_angstrom": [10.5, 10.5, 30.0], "elements": "Si O Si O Si O Si Si O O O Si O Si O O O Si O O O O Si O Si O O O O Si O O O O O O Si Si Si Si Si O O O O O Si O O O O O O O O O Si O O O Si Si O O O Si O Si O O Si Si O O Hf Hf O O Hf O Hf O O O O Hf Hf O Hf O Hf O O Hf O O O O O Hf O Hf O O O O Hf O O O O Hf O O Hf O O Hf Hf O O Hf O Hf Hf O Hf O O O Hf O O O Hf O O O O O O Hf Hf O In O O O O O O In Nb In O O O In O O Nb O Nb O O O O Nb", "tags": "010100001111110111111101100110010010111010000111100000100001010011010010121221122121122112221112211121211111221211112211122212121221221222121222111111111111111111111111", "positions_angstrom": [[3.743, 9.258, 7.553], [3.364, 1.683, 10.938], [0.996, 9.025, 6.711], [2.658, 3.947, 10.134], [5.669, 6.847, 7.719], [3.729, 0.395, 7.766], [1.188, 6.043, 6.392], [9.689, 3.949, 6.16], [6.149, 9.365, 11.608], [1.198, 0.875, 12.578], [7.305, 2.842, 12.182], [8.741, 0.881, 9.577], [3.392, 10.307, 12.616], [1.457, 4.378, 11.148], [6.398, 7.084, 9.144], [6.305, 5.14, 13.077], [0.73, 4.27, 16.933], [6.46, 4.188, 11.806], [0.185, 4.717, 10.24], [8.418, 9.873, 10.091], [6.981, 1.867, 14.621], [1.955, 5.558, 12.11], [3.985, 4.706, 6.513], [9.413, 1.772, 13.422], [8.011, 2.609, 13.65], [5.349, 4.508, 5.587], [6.988, 3.467, 7.421], [9.535, 1.587, 10.837], [1.438, 2.414, 18.722], [10.188, 5.199, 8.826], [9.614, 4.097, 7.788], [3.641, 7.588, 12.476], [8.946, 6.193, 9.11], [3.477, 3.138, 6.752], [1.532, 7.704, 10.728], [4.702, 2.614, 8.833], [4.141, 6.383, 16.334], [8.237, 8.669, 14.072], [3.985, 3.012, 10.247], [4.295, 1.884, 7.449], [10.396, 1.89, 12.172], [2.595, 9.152, 6.403], [4.532, 5.652, 7.763], [8.241, 4.316, 5.455], [0.747, 9.041, 8.322], [5.022, 3.692, 11.236], [2.072, 7.178, 12.21], [7.906, 7.456, 11.126], [8.602, 9.322, 12.638], [8.18, 1.117, 6.417], [0.695, 7.567, 6.044], [9.844, 1.242, 8.426], [0.072, 10.287, 6.223], [0.232, 5.026, 5.574], [1.735, 10.254, 10.343], [2.716, 5.594, 5.988], [6.854, 4.629, 6.27], [5.634, 1.477, 6.636], [7.288, 1.22, 8.828], [4.66, 7.522, 17.444], [9.772, 1.103, 6.775], [7.726, 9.047, 11.304], [5.046, 8.304, 7.216], [3.22, 8.6, 8.946], [7.192, 4.949, 10.569], [7.607, 6.379, 9.978], [6.85, 6.189, 6.779], [1.752, 8.82, 9.592], [0.929, 5.877, 8.003], [10.278, 2.436, 5.976], [2.454, 0.528, 11.522], [7.044, 1.832, 7.331], [4.207, 3.976, 21.079], [2.847, 2.577, 22.677], [2.593, 2.663, 20.522], [1.598, 6.068, 24.264], [5.702, 4.323, 24.687], [2.577, 2.298, 15.783], [2.485, 9.645, 20.592], [0.452, 4.319, 24.69], [1.599, 2.571, 24.263], [3.752, 3.116, 18.77], [8.097, 2.57, 22.678], [-0.165, 8.003, 17.133], [3.972, 5.896, 19.488], [9.51, 7.819, 23.159], [6.849, 2.571, 24.264], [1.46, 6.433, 18.907], [0.039, 0.983, 19.296], [0.454, 7.819, 24.684], [4.261, 7.823, 23.159], [5.376, 9.572, 22.874], [3.982, 0.898, 20.826], [5.285, 0.703, 19.238], [2.956, 7.301, 15.687], [0.454, 0.821, 24.686], [8.096, 6.074, 22.677], [1.663, 4.464, 20.75], [1.044, 9.65, 19.137], [4.886, 8.979, 13.072], [2.895, 4.324, 24.636], [7.948, 5.99, 20.595], [0.124, 6.067, 22.874], [9.264, 0.865, 20.924], [4.846, 0.59, 17.249], [3.907, 7.889, 21.018], [7.783, 9.5, 20.564], [6.248, 2.647, 19.073], [0.126, 2.571, 22.873], [2.845, 9.57, 22.676], [9.239, 6.083, 18.992], [9.511, 4.319, 23.16], [9.132, 4.312, 21.077], [8.075, 4.853, 16.664], [0.013, 7.814, 19.285], [1.451, 0.976, 20.82], [8.146, 0.824, 24.635], [1.597, 9.569, 24.261], [5.206, 7.693, 19.454], [3.749, 9.487, 19.014], [9.239, 7.806, 20.964], [9.511, 0.822, 23.16], [5.703, 0.821, 24.689], [6.847, 6.072, 24.262], [7.893, 2.593, 20.568], [2.896, 7.821, 24.634], [9.456, 4.432, 17.861], [2.895, 0.823, 24.629], [6.779, 0.806, 20.692], [8.143, 4.322, 24.632], [4.261, 4.322, 23.16], [5.446, 6.034, 15.485], [8.146, 7.822, 24.636], [8.095, 9.573, 22.678], [7.288, 5.49, 14.827], [5.375, 2.572, 22.875], [2.846, 6.072, 22.677], [5.704, 7.824, 24.686], [8.477, 4.027, 14.211], [0.122, 9.57, 22.874], [9.062, 9.48, 18.945], [4.263, 0.821, 23.158], [6.849, 9.572, 24.265], [5.375, 6.073, 22.872], [0.962, 7.92, 15.341], [6.279, 9.442, 19.146], [1.102, 7.771, 13.344], [3.485, 4.959, 16.863], [0.827, 3.212, 12.079], [9.412, 9.31, 15.022], [7.554, -0.406, 16.838], [6.125, 0.38, 15.613], [2.374, 3.428, 17.215], [3.585, 9.32, 16.877], [4.326, -0.476, 14.846], [6.729, 7.705, 20.834], [9.107, 2.71, 18.916], [2.465, 0.614, 14.535], [8.338, 7.084, 14.328], [10.18, 0.819, 17.245], [2.384, 6.173, 20.519], [6.68, 4.288, 20.923], [5.307, 4.302, 19.559], [1.383, 7.848, 20.925], [6.38, 5.872, 19.063], [6.652, 9.08, 14.325], [1.757, 9.805, 15.918], [9.313, 9.76, 16.932]]}, "run_times": ["melt and quench of 2 cells with the learned potential PET-MAD, 64 runs (168 atoms): 4,223 to 6,777 s each on 4 vCPUs (AMD EPYC).", "r²SCAN relaxation, 127 runs (168 atoms): 143 to 1,041 s each on 16 vCPUs (AMD EPYC, Intel Xeon).", "HSE06 single point, 4 runs (168 atoms): 606 to 761 s each on 16 vCPUs (AMD EPYC, Intel Xeon)."]}